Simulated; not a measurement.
{"formula": "Fe5O7", "space_group": "Cm", "property": "band gap", "method": {"name": "HSE06, without phonons or spin–orbit coupling", "program": "dft", "known_error": "In our tests on 44 magnetic insulators of 3d metals, HSE06 missed the measured gap, mostly an edge of absorption, by 0.7 eV on average, and was usually too wide."}, "notes": ["The least direct gap is taken within one spin.", "HSE06's band edges were sought on its k-mesh, at points where the ground state's bands lie at or near their edges, and where its own levels pointed to a narrower gap. So a place that symmetry doesn't fix is usually taken from those bands, and is only rough.", "HSE06 can hold up moments and open a false gap in a compound that is really a metal, as many with one d electron or a mixed valence are.", "Coordinates of k are in the reciprocal axes of the conventional cell.", "The remaining notes are on the crystal's structure and ground state.", "r²SCAN+U can choose the wrong magnetic order, or give one to a crystal that really has none.", "With a U, an order of the d orbitals can distort a crystal far more than it really does."], "values": {"band_gap_eV": 0.79, "gap_type": "indirect", "valence_top_at": "near k = (0, 0.47, 0.49)", "conduction_bottom_at": "zone-boundary point k = (1, 0, 0)", "least_direct_gap_eV": 1.34, "least_direct_gap_at": "near k = (0, 0.48, 0.5)", "sizes_of_the_largest_moments_within_atomic_spheres_μB": {"Fe": 3.98, "O": 0.18}}, "structure": {"cell": {"a": 9.618, "b": 2.882, "c": 8.766, "beta": 105.06}, "sites": [["Fe", "2a", 0, 0, 0], ["Fe", "2a", 0.1067, 0, 0.4028], ["Fe", "2a", 0.2171, 0, 0.826], ["Fe", "2a", 0.4116, 0, 0.5965], ["Fe", "2a", 0.8072, 0, 0.2221], ["O", "2a", 0.062, 0, 0.6267], ["O", "2a", 0.1435, 0, 0.1955], ["O", "2a", 0.369, 0, 0.0422], ["O", "2a", 0.4572, 0, 0.3697], ["O", "2a", 0.6069, 0, 0.9083], ["O", "2a", 0.7632, 0, 0.4692], ["O", "2a", 0.844, 0, 0.7705]], "relaxed_in": "r²SCAN+U (U = 2.5 eV on Fe)", "starting_structure": "a calculated one from the Materials Project"}, "ground_state": {"method": "r²SCAN+U", "program": "dft", "energy_above_hull_meV_per_atom": 126, "band_gap_eV": 0.46, "magnetic_order": "ferrimagnetic"}, "notes_on_the_results": {"notes": ["Both edges belong to the minority spin.", "The remaining notes are on the crystal's structure and ground state.", "The crystal's relaxation began in space group C2/m with 12 atoms in the primitive cell, and didn't keep that symmetry."]}, "run_times": {"this_property": ["HSE06 single point with band energies, 2 runs (12 atoms, 80 k-points, bands at 2 k-points, spin-polarised): 2.4 to 3.4 min each on 16 vCPUs (AMD EPYC).", "PBEsol+U single point, 2 runs (12 atoms, 25 k-points, spin-polarised): 8 to 14 s each on 4 vCPUs (AMD EPYC).", "PBEsol+U search for the lowest filling of the orbitals (12 atoms, 25 k-points, spin-polarised, light settings): 41 s on 4 vCPUs (Intel Xeon).", "Together these used 96 vCPU-minutes."]}}